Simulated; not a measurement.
{"formula": "ZrSiO4", "space_group": "I4_1/amd", "property": "relaxed structure and ground state", "method": {"name": "HSEsol", "program": "dft", "in_general": "The crystal is relaxed with density functional theory in a plane-wave PAW code, using HSEsol, a hybrid of PBEsol with a quarter of exact exchange at short range, with spin. DFT starts from a learned potential's guess (PET-MAD or PET-OMat) where that lies near the starting structure, and from the starting structure too where the guess goes far. A few collinear magnetic orders are tried wherever a moment survives, and the relaxation keeps the starting symmetry unless such an order lowers it. All this is at 0 K, for perfectly ordered crystals, without zero-point energy, spin–orbit coupling, a Hubbard U or long-range dispersion forces. Here r²SCAN relaxes each crystal first and searches its magnetic orders. HSEsol then relaxes it again on a coarser k-mesh, and its energy is corrected to the usual mesh by the change that r²SCAN shows between the two. In HSE06, where we tested it, that leaves an error of about 2 meV per atom in an insulator, and up to 20 in a metal. Where both functionals give a crystal no moments and a gap of over 0.15 eV, and r²SCAN shows that the coarser mesh displaces its structure, that is corrected in the same way.", "caveats": ["HSEsol keeps HSE06's screening length, which HSE06's authors chose partly by its agreement with 13 solids' measured band gaps, and this crystal may have been among them."]}, "structure": {"origin_choice": 2, "cell": {"a": 6.573, "c": 5.939}, "sites": [["Zr", "4a", 0, 0.75, 0.125], ["Si", "4b", 0, 0.25, 0.375], ["O", "16h", 0, 0.0658, 0.1947]], "relaxed_in": "HSEsol", "starting_structure": "a measured one from the Crystallography Open Database", "before_relaxation": {"space_group": "I4_1/amd", "origin_choice": 2, "cell": {"a": 6.614, "c": 5.985}, "sites": [["Zr", "4a", 0, 0.75, 0.125], ["Si", "4b", 0, 0.25, 0.375], ["O", "16h", 0, 0.0658, 0.1954]]}}, "values": {"volume_Å3_per_atom": 10.69, "density_g_per_cm3": 4.74, "formation_energy_eV_per_atom": -3.385, "band_gap_eV": 6.55, "least_direct_gap_eV": 6.86, "magnetic_order": "none"}, "measured": ["Measured at an unlisted temperature: a = 6.604 Å and c = 5.978 Å (Kolesov et al., European Journal of Mineralogy, 2001; COD 9005518). The relaxed volume is 1.6% smaller. In the measured cell, the relaxed fractional coordinates put every atom within 0.01 Å of its measured place.", "The calculation began from the structure of COD 9002555 (Finch et al., American Mineralogist 86, 681, 2001)."], "notes_on_the_results": {"notes": ["Relaxed ZrSiO₄: space group I4_1/amd, 12 atoms in the primitive cell, 10.69 Å³ per atom, 4.74 g/cm³", "Neighbours: Zr has 8 O (4 at 2.12 and 4 at 2.25 Å). Si has 4 O at 1.62 Å [SiO₄ tetrahedron, angles 97 to 116°]. O has 1 Si at 1.62 Å and 2 Zr at 2.12 and 2.25 Å. The shortest Zr–Si distance is 2.97 Å, Zr–Zr 3.61 Å and Si–Si 3.61 Å.", "Formation energy: −3.385 eV per atom, from ω-Zr (space group P6/mmm; HSEsol puts this form 12 meV per atom lower than hcp Zr), Si (space group Fd-3m) and O₂ molecules.", "Magnetism: no moments.", "r²SCAN had relaxed the crystal to 10.95 Å³ per atom.", "Band gap (HSEsol): 6.55 eV, indirect, from Γ to a point near k = (0.42, 0.39, 0.45). The least direct gap is 6.86 eV, at Γ. On this structure r²SCAN's gap is 5.40 eV, and its least direct gap is 5.64 eV. Here k is in the reciprocal axes of the conventional cell."]}, "run_times": {"this_calculation": ["r²SCAN single point, 4 runs (12 atoms): from 2 s (3×3×3 k-mesh) to 7 s (4×4×4 k-mesh, spin-polarised) on 4 vCPUs, summing to 17 s.", "r²SCAN relaxation (12 atoms, 4×4×4 k-mesh, 4 steps): 7 s on 4 vCPUs (AMD EPYC).", "HSEsol relaxation (12 atoms, 3×3×3 k-mesh, 5 steps): 2.3 min on 16 vCPUs (Intel Xeon).", "r²SCAN single point with band energies, 3 runs (12 atoms, 4×4×4 k-mesh): from 4 s (bands at 31 k-points) to 5 s (bands at 60 k-points) on 4 vCPUs (Intel Xeon), summing to 13 s.", "HSEsol single point with band energies (12 atoms, 45 k-points, bands at 3 k-points): 39 s on 16 vCPUs (Intel Xeon).", "Together these used 50 vCPU-minutes."]}}